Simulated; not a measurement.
{"formula": "Zr4Ru7Ge6", "space_group": "Im-3m", "property": "electric field gradients and quadrupole couplings", "method": {"name": "r²SCAN", "program": "dft", "known_error": "In our tests on 74 crystals, 83 quadrupole couplings of various elements lay typically 10% from the measured ones, and within 25% four times in five, though small ones can be far off."}, "notes": ["The gradients are for atoms at rest. Vzz is the tensor's principal value of largest size. A coupling is the size of eQVzz/h, for the isotope's tabulated quadrupole moment Q (Stone, IAEA, INDC(NDS)-0833, 2021). A site's number counts its element's sites in the structure's order."], "caution": "Some of these results are doubtful; see the notes after them.", "structure": {"cell": {"a": 8.137}, "sites": [["Zr", "8c", 0.25, 0.25, 0.25], ["Ru", "2a", 0, 0, 0], ["Ru", "12d", 0.25, 0, 0.5], ["Ge", "12e", 0.3094, 0, 0]], "relaxed_in": "r²SCAN", "starting_structure": "a calculated one from the Alexandria database"}, "values": {"sites": {"Zr": {"Vzz_1e21_V_per_m2": 14.8, "asymmetry": 0.0, "isotope": "91Zr", "quadrupole_coupling_size_MHz": 63.1, "highest_NQR_line_MHz": 18.9}, "Ru1": {"Vzz_1e21_V_per_m2": 0.0}, "Ru2": {"Vzz_1e21_V_per_m2": 5.89, "asymmetry": 0.0, "isotope": "101Ru", "quadrupole_coupling_size_MHz": 65.5, "highest_NQR_line_MHz": 19.6}, "Ge": {"Vzz_1e21_V_per_m2": -1.4, "asymmetry": 0.0, "Vzz_axis": "along ⟨100⟩ (towards a neighbouring Ru)", "isotope": "73Ge", "quadrupole_coupling_size_MHz": 6.63, "highest_NQR_line_MHz": 1.11}}}, "ground_state": {"method": "r²SCAN", "program": "dft", "energy_above_hull_meV_per_atom": 0, "magnetic_order": "none"}, "notes_on_the_results": {"notes": ["Among the atoms of Ge, Vzz lies along 3 different directions.", "By Löwdin's projections, Ge's p orbital along the axis of Vzz holds 0.99 electrons, and the two across it 1.02 each on average. These counts move charge from anions to cations, so they compare only between sites with like neighbours, and to about 0.03 electron. In our tests an imbalance of under 0.2 electron followed the gradient poorly.", "At Zr and Ru2, a coarser mesh of k-points may change the gradient by up to a quarter, or by 0.04 × 10²¹ V/m² where it is small."]}, "run_times": {"this_property": ["r²SCAN single point with electric field gradients (17 atoms, 9×9×9 k-mesh): 14 s on 16 vCPUs (Intel Xeon).", "r²SCAN single point with electric field gradients (17 atoms, 7×7×7 k-mesh): 24 s on 4 vCPUs (Intel Xeon).", "r²SCAN single point (17 atoms, 7×7×7 k-mesh): 35 s on 4 vCPUs (Intel Xeon).", "Together these used 7.7 vCPU-minutes."]}}